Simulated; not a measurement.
{"material": "amorphous Li₃₅Al₃₄Si₃₁ oxide", "family": "silicate glasses and oxynitrides", "design": {"base": "Al", "second": "Si", "second_percent": 31, "third": "Li", "third_percent": 35, "fourth": null, "fourth_percent": 0, "nitrogen": 0}, "nominal_atomic_percent": {"Al": 14.75, "Li": 15.18, "O": 56.62, "Si": 13.45}, "method": "One cell of this glass, which learned potentials quenched from the melt and DFT then relaxed. One cell's values scatter about the glass's. Springs kept the hot anions from pairing. So fast a quench leaves more disorder than a real glass has, and the composition may really crystallise or unmix. VASP then calculated the cells in r²SCAN+rVV10 at one k-point, without spin. A cell counts as relaxed if no force is over 0.15 eV/Å. A learned potential proposes how the ions follow a strain or a field, and directions in which it slides are pinned. That can leave one cell's modulus a fifth too high. The moduli are Voigt's averages, an upper bound. Neighbours are counted within 1.32 times the cation's usual distance to its three nearest anions, and their means are over the cations. The mean bond length averages each kind of bond's median. The formation energy is from the elements' crystals and molecules, whose runs had their own cutoff and k-meshes, with no correction. The electrons' responses are plain r²SCAN's. The spectrum is of independent electrons on a finer mesh, with the empty bands raised by HSE06's shift. Tauc's line is fitted where α is 30,000 to 200,000 per cm, and no gap is given where it ends well below the cells' lowest transitions. The index is at 633 nm, from ε∞ in a finite field, with that spectrum's dispersion.", "check_against_measurements": {"summary": "Against measurements on dense films and bulk glasses of oxides and oxynitrides, this method's mean error, and its root-mean-square error in a change, were: density 1% low and 5% (45 cases); Young's modulus 18% low and 21% (29 cases); index 1% high and 3% (34 cases); dielectric constant κ 3% low and 37% (76 cases); Tauc gap 13% low and 23% (31 cases, and 1 with no value). Over amorphous materials of all sorts, they were 1% high and 2% for 50 bond lengths, and 1% high and 13% for 53 coordination numbers. No formation energy or thermal conductivity was compared.", "properties": {"density": {"bar": "met", "least_change_taken_as_resolved": "12%"}, "Young's modulus": {"bar": "missed, with an error in a change of 21% (23% among films), against a bar of 11% and 64% for predicting no change", "least_change_taken_as_resolved": "26%"}, "refractive index": {"bar": "missed, with an error in a change of 4.1% among films, against a bar of 3.5% and 19% for predicting no change", "least_change_taken_as_resolved": "7%"}, "dielectric constant κ": {"bar": "missed, with an error in a change of 37% (45% among films), against a bar of 15% and 90% for predicting no change", "least_change_taken_as_resolved": "45%"}, "Tauc gap": {"bar": "missed, with an error in a change of 23%, against a bar of 9% and 39% for predicting no change", "least_change_taken_as_resolved": "26%"}, "mean bond length": {"bar": "missed, with an error in a change of 2.7% among films, against a bar of 2% and 22% for predicting no change", "least_change_taken_as_resolved": "4%"}, "mean coordination number": {"bar": "missed, with an error in a change of 13% (15% among films), against a bar of 10% and 69% for predicting no change", "least_change_taken_as_resolved": "17%"}}}, "atoms_in_the_cell": {"Al": 15, "Li": 15, "O": 58, "Si": 14}, "density_g_per_cm3": 2.5, "youngs_modulus_gpa": 84.246, "mean_coordination": 4.114, "mean_bond_length_angstrom": 1.825, "formation_energy_ev_per_atom": -2.952, "bulk_modulus_gpa": 63.708, "shear_modulus_gpa": 32.919, "failures": [], "structure_from_the_learned_potential": {"cubic_cell_side_angstrom": 10.693, "positions_angstrom": {"Al": [[6.053, 4.811, 0.274], [2.932, 1.103, 9.866], [6.934, 1.149, 4.22], [6.101, 3.722, 7.976], [4.237, 9.197, 0.273], [4.926, 8.824, 5.868], [8.684, 1.859, 7.938], [0.496, 1.789, 8.82], [8.587, 3.505, 10.017], [3.345, 3.305, 1.558], [3.379, 2.563, 7.246], [3.611, 6.44, 1.35], [8.145, 7.527, 7.853], [10.311, 9.739, 7.901], [1.161, 6.291, 5.293]], "Li": [[8.692, 5.277, 1.314], [9.387, 6.09, 3.862], [10.355, 1.154, 5.634], [9.499, 4.601, 7.084], [7.823, 2.032, 1.89], [1.34, 8.031, 1.552], [7.764, 9.438, 4.034], [3.866, 4.003, 9.606], [5.435, 0.432, 8.413], [1.456, 3.535, 4.874], [2.054, 7.648, 9.392], [4.277, 5.581, 6.585], [8.847, 10.515, 2.282], [5.708, 9.802, 2.444], [0.019, 2.738, 2.53]], "O": [[3.046, 2.539, 5.526], [1.248, 9.029, 8.091], [7.241, 7.769, 9.29], [9.547, 6.527, 8.226], [1.653, 3.704, 1.928], [4.974, 2.37, 7.889], [2.967, 4.306, 7.675], [1.127, 0.918, 10.314], [3.999, 2.611, 2.996], [3.455, 2.495, 0.035], [6.841, 6.315, 0.773], [7.766, 0.097, 5.393], [9.6, 4.932, 10.296], [1.721, 5.237, 4.041], [9.647, 9.626, 3.7], [8.582, 4.796, 5.186], [5.794, 8.743, 4.212], [4.651, 7.07, 5.537], [7.398, 3.656, 0.616], [7.455, 0.62, 7.98], [5.558, 4.718, 9.301], [6.063, 4.56, 6.382], [3.991, 10.442, 9.782], [6.113, 9.378, 6.999], [9.587, 9.567, 9.466], [10.203, 5.207, 2.473], [1.595, 9.032, 3.298], [8.941, 2.535, 6.335], [7.113, 0.286, 2.74], [9.495, 2.075, 9.547], [0.772, 9.583, 5.705], [2.303, 1.604, 8.27], [6.592, 6.066, 4.12], [7.783, 3.435, 8.418], [3.421, 7.657, 0.069], [7.485, 6.759, 6.479], [8.447, 8.399, 0.893], [1.227, 5.81, 9.015], [1.889, 6.284, 1.674], [5.385, 1.424, 4.928], [10.47, 2.857, 4.369], [3.167, 0.343, 4.133], [3.441, 9.519, 6.468], [0.461, 3.466, 8.294], [7.844, 2.626, 3.876], [9.806, 1.353, 1.53], [10.65, 7.332, 4.55], [10.661, 7.379, 10.538], [1.59, 0.72, 2.137], [0.664, 5.064, 6.44], [2.104, 7.308, 6.302], [8.764, 9.093, 7.115], [5.909, 8.857, 0.655], [10.33, 0.774, 7.585], [3.689, 9.817, 1.848], [4.335, 4.806, 1.02], [0.117, 9.606, 1.042], [4.446, 6.95, 2.772]], "Si": [[2.554, 10.312, 2.854], [1.114, 5.131, 2.513], [1.39, 4.667, 7.83], [5.346, 7.15, 4.05], [7.039, 7.818, 0.184], [0.391, 0.556, 1.053], [8.983, 3.183, 4.864], [3.937, 1.783, 4.365], [9.801, 8.754, 0.089], [1.989, 8.876, 6.638], [7.107, 5.508, 5.581], [0.226, 8.92, 4.271], [7.494, 10.178, 6.842], [10.376, 6.109, 9.539]]}}, "structure_relaxed_by_dft": {"cubic_cell_side_angstrom": 10.671, "positions_angstrom": {"Al": [[6.032, 4.796, 0.283], [2.937, 1.091, 9.836], [6.927, 1.154, 4.211], [6.097, 3.711, 7.968], [4.229, 9.17, 0.251], [4.908, 8.807, 5.851], [8.676, 1.856, 7.924], [0.503, 1.784, 8.808], [8.581, 3.492, 10.011], [3.331, 3.294, 1.551], [3.383, 2.546, 7.231], [3.589, 6.424, 1.332], [8.133, 7.502, 7.834], [10.281, 9.725, 7.886], [1.163, 6.278, 5.28]], "Li": [[8.646, 5.258, 1.334], [9.338, 6.106, 3.857], [10.378, 1.132, 5.617], [9.471, 4.577, 7.093], [7.796, 2.053, 1.879], [1.342, 8.033, 1.524], [7.734, 9.415, 4.007], [3.847, 4.007, 9.596], [5.439, 0.431, 8.398], [1.46, 3.535, 4.886], [2.054, 7.627, 9.353], [4.273, 5.564, 6.606], [8.82, 10.506, 2.268], [5.677, 9.785, 2.427], [0.009, 2.749, 2.517]], "O": [[3.036, 2.526, 5.517], [1.237, 9.022, 8.087], [7.233, 7.742, 9.275], [9.534, 6.506, 8.213], [1.64, 3.697, 1.903], [4.975, 2.354, 7.881], [2.977, 4.29, 7.662], [1.138, 0.917, 10.3], [3.991, 2.611, 2.989], [3.46, 2.475, 0.036], [6.831, 6.293, 0.787], [7.755, 0.097, 5.376], [9.591, 4.917, 10.298], [1.725, 5.231, 4.022], [9.617, 9.608, 3.685], [8.572, 4.789, 5.173], [5.774, 8.727, 4.195], [4.627, 7.053, 5.521], [7.377, 3.642, 0.621], [7.449, 0.614, 7.969], [5.548, 4.713, 9.284], [6.055, 4.534, 6.368], [3.997, 10.411, 9.737], [6.101, 9.35, 6.981], [9.556, 9.564, 9.45], [10.166, 5.189, 2.48], [1.593, 9.014, 3.298], [8.913, 2.536, 6.326], [7.083, 0.292, 2.727], [9.486, 2.066, 9.536], [0.762, 9.58, 5.695], [2.298, 1.597, 8.248], [6.574, 6.046, 4.102], [7.782, 3.436, 8.411], [3.419, 7.629, 0.041], [7.461, 6.745, 6.463], [8.43, 8.378, 0.903], [1.239, 5.799, 9.0], [1.87, 6.277, 1.655], [5.389, 1.442, 4.933], [10.465, 2.833, 4.368], [3.196, 0.328, 4.12], [3.433, 9.515, 6.457], [0.463, 3.46, 8.291], [7.836, 2.629, 3.857], [9.774, 1.368, 1.519], [10.627, 7.318, 4.544], [10.648, 7.374, 10.517], [1.573, 0.736, 2.16], [0.678, 5.04, 6.417], [2.086, 7.302, 6.304], [8.75, 9.067, 7.1], [5.893, 8.831, 0.661], [10.31, 0.778, 7.568], [3.653, 9.792, 1.81], [4.315, 4.792, 1.013], [0.118, 9.595, 1.047], [4.425, 6.936, 2.752]], "Si": [[2.546, 10.293, 2.848], [1.103, 5.124, 2.5], [1.398, 4.655, 7.814], [5.323, 7.13, 4.031], [7.027, 7.794, 0.191], [0.388, 0.568, 1.057], [8.975, 3.175, 4.854], [3.938, 1.781, 4.36], [9.779, 8.744, 0.09], [1.98, 8.874, 6.632], [7.092, 5.489, 5.565], [0.218, 8.905, 4.262], [7.482, 10.153, 6.825], [10.363, 6.092, 9.531]]}}, "run_times": ["melt and quench on the learned potential PET-MAD-S 1.6 (with VASP's single points, to correct its pressure), 6 runs (99 to 102 atoms): 5,829 to 6,080 s each on 4 vCPUs (Intel Xeon).", "r²SCAN+rVV10 relaxation in VASP, 6 runs (99 to 102 atoms): 238 to 414 s each on 16 vCPUs (AMD EPYC).", "r²SCAN response to a field in VASP, 4 runs (99 to 102 atoms): 467 to 572 s each on 16 vCPUs (AMD EPYC, Intel Xeon).", "r²SCAN+rVV10 force constants in VASP, 4 runs (99 to 102 atoms): 335 to 556 s each on 16 vCPUs (AMD EPYC, Intel Xeon).", "r²SCAN+rVV10 elastic constants in VASP, 6 runs (99 to 102 atoms): 578 to 1,043 s each on 16 vCPUs (AMD EPYC, Intel Xeon).", "HSE06 levels in VASP, 4 runs (99 to 102 atoms): 109 to 127 s each on 16 vCPUs (AMD EPYC).", "r²SCAN optical spectrum in VASP, 4 runs (99 to 102 atoms): 316 to 548 s each on 16 vCPUs (AMD EPYC, Intel Xeon)."]}